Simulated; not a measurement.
{"formula": "Ba2Ir2In", "space_group": "C2/c", "property": "optical response and colour of a metal", "method": {"name": "r²SCAN", "program": "our DFT code", "known_error": "In our tests on 21 metals, its reflectance near 633 nm missed the measured one by 4 percentage points in the median, but by 19 to 28 in copper, TiN and AuAl₂, and in an earlier test by 38 in VN."}, "notes": ["The spectrum is that of independent particles, without local fields or spin–orbit coupling. The free electrons' damping isn't calculated, but taken as 0.1 eV. The transitions between bands are smeared by 0.1 eV, and their lifetimes, which would smooth peaks and dips, are left out.", "A reflectance is a flat surface's at normal incidence, and the colour is that of its mirror reflection in daylight. They and ε are means over polarisations. The film is free-standing and has that mean ε, and the sunlight is AM1.5G. The sphere is far smaller than the wavelength, and a value for a range is a mean over photon energy. The dip is the lowest clear local minimum from 390 to 750 nm, and its place is only rough.", "The lowest plasmon is taken as the first energy at which ε₁ rises through zero with an ε₂ under 2, or under 5 if that zero is sharp. The strongest peak of energy loss can lie far higher. Over 8 eV ε₁ often grazes zero, so the plasmon can be many eV wide, and another zero could have counted. Its energy hasn't been tested against measurement."], "structure": {"cell": {"a": 10.559, "b": 6.42, "c": 8.214, "beta": 102.41}, "sites": [["Ba", "8f", 0.1463, 0.1369, 0.1412], ["Ir", "8f", 0.1476, 0.343, 0.5099], ["In", "4e", 0, 0.5853, 0.25]], "relaxed_in": "r²SCAN", "starting_structure": "a calculated one from the Alexandria database"}, "values": {"unscreened_plasma_energy_of_free_electrons_eV": 2.6, "least_unscreened_plasma_energy_over_polarisations_eV": 1.9, "polarisation_of_plasmon_and_onset": "in the direction in which the crystal conducts best", "lowest_plasmon_eV": 10.75, "interband_onset_eV": null, "reflectance_percent": {"450 nm": 45, "550 nm": 47, "633 nm": 49, "650 nm": 49}, "permittivity_at_633_nm": {"ε1": 5.9, "ε2": 19}, "dip_in_reflectance": {"wavelength_nm": 430, "reflectance_percent": 45}, "interband_ε2": {"0.5 eV": 19, "0.75 eV": 21, "1 eV": 19, "1.25 eV": 19, "1.5 eV": 17, "2 eV": 19, "3 eV": 14, "5 eV": 5.3}, "colour_CIELAB": {"L*": 75, "a*": 1, "b*": 3, "C*": 3}, "sunlight_absorbed_by_an_opaque_piece_percent": 52, "daylight_through_a_10_nm_film_percent": 27, "width_of_hyperbolic_range_eV": 0.0, "absorption_of_a_small_sphere_in_water_um2_per_um3": {"400 to 700 nm": 14, "700 to 1350 nm": 4.9}, "mean_interband_ε2_from_800_to_2500_nm": 19}, "ground_state": {"method": "r²SCAN", "program": "our DFT code", "energy_above_hull_meV_per_atom": 80, "magnetic_order": "none"}, "repeats": [{"of": "a metal's optical spectrum", "report": ["Where the record gives no value, any figure that this repeat has for it isn't a value either.", "Optical spectrum by independent particles, in VASP with r²SCAN, on the structure that r²SCAN relaxed in our DFT code, without local fields or spin–orbit coupling. It takes from our DFT code what the highest bands add to ε₁. The free electrons' damping isn't calculated, but taken as 0.1 eV. VASP smears the transitions by 0.25 eV, against 0.1 in our DFT code, so more of the lowest ones' absorption can show at 0.5 eV.", "The free electrons' plasma energy is 2.48 eV (3.2 at 13° from a, 2.2 along b and 1.7 at 25° from c). The plasmon is given for light polarised in the direction in which the crystal conducts best. That polarisation's ε₁ first rises through zero at 0.59 eV, but with an ε₂ of 38 that is too damped to count as a plasmon. The lowest zero that is sharp, or has little loss, is the plasmon at 10.76 eV.", "The transitions between bands give a mean ε₂ of 22 at 0.5 eV, 20 at 1 eV, 18 at 2 eV, 14 at 3 eV and 5.3 at 5 eV. For light polarised in the direction in which the crystal conducts best, their ε₂ is already over 1 at 0.3 eV, the lowest energy that is looked at, so no onset is given. A clear window, in which it stays under 1 just above the plasmon, is looked for only where the plasmon lies under 5 eV.", "At 633 nm (1.96 eV) the mean ε is 5.8 + 18i, which carries no surface plasmon at this wavelength, so that the quality −ε₁/ε₂ counts as 0, and a flat surface reflects 48%, as a mean over polarisations. By axis, ε is −0.04 + 20i at 21° from a, 8.7 + 20i at 34° from c and 8.7 + 14i along b. With the polarisation, the reflectance runs from 42 to 53%, a contrast of 11 points.", "It reflects 46% at 450 nm, 47% at 550 nm and 48% at 650 nm. In daylight that is a lightness L* of 74, with a* = 0 (red is positive and green negative) and b* = 2 (yellow is positive and blue negative), for a chroma of 2.", "An opaque piece absorbs 52% of sunlight (AM1.5G), and a free film 10 nm thick, with its ε averaged over directions, would pass 27% of daylight.", "A sphere of it in water, far smaller than the wavelength, has a cross-section for absorption, in μm² for each μm³, of 14 from 400 to 700 nm and 4.9 from 700 to 1350 nm, as means over photon energy. It has no strong, clear peak between 0.5 and 5 eV, but rises to 83 by 5 eV. The sphere's plasmon needs ε₁ near −3.5 and a small ε₂.", "From 800 to 2500 nm the transitions between bands give a mean ε₂ of 20. Within that range their ε₂ is 22 at 0.5 eV, 22 at 0.75 eV, 20 at 1 eV, 19 at 1.25 eV and 18 at 1.5 eV.", "From 1.96 eV to 3.45 eV, ε₁ is negative for one polarisation and positive for another, and that is the widest of several such stretches. But to count as hyperbolic it has to be larger in size than ε₂ in both, and no such range is 0.05 eV wide. Within that stretch it comes nearest at 2.76 eV, where ε is −2.7 + 13i at 27° from a and 5.1 + 13i along b.", "These values are from the mean of the spectra on several k-meshes, whose plasma energies are 2.5, 2.5 and 2.5 eV."]}], "notes_on_the_results": {"notes": ["The free electrons' plasma energy is 2.60 eV (3.3 at 13° from a, 2.3 along b and 1.9 at 26° from c). The plasmon is given for light polarised in the direction in which the crystal conducts best. That polarisation's ε₁ first rises through zero at 0.60 eV, but with an ε₂ of 37 that is too damped to count as a plasmon. The lowest zero that is sharp, or has little loss, is the plasmon at 10.75 eV.", "Up to 8 eV, the mean ε₂ of the transitions between bands has a local peak of 21 at 0.7 eV. For light polarised in the direction in which the crystal conducts best, the ε₂ of the transitions between bands is already over 1 at 0.3 eV, the lowest energy that is looked at, so no onset is given. A clear window, in which it stays under 1 just above the plasmon, is looked for only where the plasmon lies under 5 eV.", "At 633 nm, by axis, ε is 0.13 + 21i at 21° from a, 8.6 + 21i at 34° from c and 9.0 + 15i along b. Depending on the polarisation, the reflectance runs from 43 to 54%, a contrast of 11 points.", "The absorption of a small sphere of it in water has no strong, clear peak between 0.5 and 5 eV, but rises to 83 μm² per μm³ by 5 eV. The sphere's plasmon needs ε₁ near −3.5 and a small ε₂.", "From 1.97 eV to 3.40 eV, ε₁ is negative for one polarisation and positive for another, and that is the widest of several such stretches. But to count as hyperbolic it has to be larger in size than ε₂ in both, and no such range is 0.05 eV wide. Within that stretch it comes nearest at 2.64 eV, where ε is −3.3 + 14i at 30° from a and 5.2 + 12i along b."]}, "run_times": {"this_property": ["Our DFT code, r²SCAN single point with independent-particle optics (10 atoms, 240 k-points, 115 empty bands, k·p interpolation between the k-points): 19 min on 16 vCPUs (AMD EPYC)."]}}